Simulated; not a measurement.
{"formula": "La3Mg2Zn", "space_group": "Cmmm", "property": "plasma frequency and Fermi velocity", "method": {"name": "r²SCAN", "program": "The DFT code and BoltzTraP2 26.3.1", "known_error": "In our tests on 28 metals, its plasma frequencies missed the measured ones by 13% in the median and were mostly too high, most of all in the magnets Fe and FeSn, at 1.7 and 2.6 times the measured."}, "notes": ["BoltzTraP2 interpolated the bands from 1331 irreducible k-points. The sums over the Fermi surface are at 300 K, without spin–orbit coupling. The plasma frequency is Drude's, unscreened. All electrons are taken to have one mean free path λ, which isn't calculated. Correlations that make electrons heavier are left out."], "caution": "The crystal's structure or ground state is in some doubt; see the notes after the results.", "structure": {"cell": {"a": 5.518, "b": 16.62, "c": 3.874}, "sites": [["La", "2a", 0, 0, 0], ["La", "4i", 0, 0.3454, 0], ["Mg", "4j", 0, 0.177, 0.5], ["Zn", "2c", 0.5, 0, 0.5]], "relaxed_in": "r²SCAN", "starting_structure": "a calculated one from the Alexandria database"}, "values": {"plasma_frequency_eV": 3.19, "rms_fermi_velocity_1e5_m_per_s": 3.37, "resistivity_times_mean_free_path_1e-16_ohm_m2": 18.1, "lowest_plasma_frequency_eV": 2.95, "highest_plasma_frequency_eV": 3.38, "resistivity_times_mean_free_path_along_best_axis_1e-16_ohm_m2": 15.9, "resistivity_times_mean_free_path_along_worst_axis_1e-16_ohm_m2": 21.7}, "ground_state": {"method": "r²SCAN", "program": "dft", "energy_above_hull_meV_per_atom": 11, "magnetic_order": "none"}, "notes_on_the_results": {"notes": ["The plasma frequency is 3.38 eV along a, 3.23 along c and 2.95 along b, with a root mean square of 3.19. On their own k-mesh, these sums have 1.01 states per eV and atom at the Fermi level.", "The resistivity times λ is 15.9 × 10⁻¹⁶ Ω m² along a, 17.5 along c and 21.7 along b, with a harmonic mean of 18.1.", "The remaining notes are on the crystal's structure and ground state.", "Another structure of this formula, one from Alexandria in space group P4/mmm, lies 7 meV per atom below the crystal."]}, "run_times": {"this_property": ["r²SCAN single point with band energies (6 atoms, 240 k-points, bands at 79 k-points): 23 s on 4 vCPUs (Intel Xeon).", "r²SCAN single point with band energies, 6 runs (6 atoms, 240 k-points): from 8 s (bands at 204 k-points) to 19 s (bands at 1,331 k-points) on 16 vCPUs (AMD EPYC), summing to 70 s.", "BoltzTraP2, band interpolation and Boltzmann transport, 4 runs (6 atoms, 7 bands): from 3 s (79 irreducible k-points) to 12 s (1,331 irreducible k-points) on 4 vCPUs, summing to 24 s.", "Together these used 22 vCPU-minutes."]}}